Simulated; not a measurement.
{"formula": "PdS2", "space_group": "P2_1/c", "property": "spin–orbit splittings at the band edges", "method": {"name": "r²SCAN with spin–orbit coupling", "program": "dft", "known_error": "In our tests on 11 semiconductors with no atom heavier than tellurium, r²SCAN's split-off energies were typically 5% under the measured ones (in Carrier and Wei, arXiv:cond-mat/0403409), while its gaps are usually too narrow, and its spin splittings have had only one test against measurement (Sakano et al., arXiv:1205.3005)."}, "notes": ["The bands, and so the gap, were made self-consistent with spin–orbit coupling, with no atom moved.", "The crystal has an inversion, which with time reversal keeps every level twofold, so no band's spins are split.", "Coordinates of k are in the reciprocal axes of the conventional cell."], "caution": "The crystal's structure or ground state is in some doubt; see the notes after the results.", "values": {"r²SCAN_gap_without_the_coupling_eV": 0.69, "r²SCAN_gap_with_the_coupling_eV": 0.69, "valence_top_at": "Γ", "conduction_bottom_at": "near k = (0.22, 0.4, −0.55)", "valence_spin_splitting_meV": 0, "valence_spin_splitting_coefficient_α_eV_Å": 0, "conduction_spin_splitting_meV": 0, "conduction_spin_splitting_coefficient_α_eV_Å": 0}, "measured": ["Measured on PdS2 (Pbca): band gap 0.7 eV.", "Measured on PdS2 (Pbca): band gap 0.8 eV (powder, upper end of quoted experimental range 0.7-0.8 eV)."], "structure": {"cell": {"a": 3.982, "b": 5.441, "c": 5.551, "beta": 107.61}, "sites": [["Pd", "2a", 0, 0, 0], ["S", "4e", 0.1681, 0.1035, 0.6464]], "relaxed_in": "r²SCAN+rVV10", "starting_structure": "a calculated one from the Alexandria database"}, "ground_state": {"method": "r²SCAN+rVV10", "program": "dft", "energy_above_hull_meV_per_atom": 0, "magnetic_order": "none"}, "notes_on_the_results": {"notes": ["Without the coupling, neither edge is a threefold level that lies clear of the other bands, so no split-off energy is given.", "The remaining notes are on the crystal's structure and ground state.", "At its size, the gap in r²SCAN+rVV10 is typically 20 to 40% too narrow, by our tests, and can be under half the real one."]}, "run_times": {"this_property": ["r²SCAN single point, 2 runs (6 atoms): 4 s (72 k-points) and 10 s (320 k-points) on 4 vCPUs (AMD EPYC).", "r²SCAN single point with band energies (6 atoms, 192 k-points, bands at 321 k-points): 6 s on 16 vCPUs (AMD EPYC).", "r²SCAN single point with band energies, 2 runs (6 atoms, 192 k-points): 7 s (bands at 29 k-points) and 7 s (bands at 15 k-points) on 4 vCPUs (AMD EPYC).", "r²SCAN+SOC single point with band energies (6 atoms, 150 k-points, with a search for the band edges over many further k-points): 60 s on 16 vCPUs (AMD EPYC).", "Together these used 19 vCPU-minutes."]}}